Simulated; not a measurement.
{"formula": "Y3MgNi2", "space_group": "P4/mmm", "property": "plasma frequency and Fermi velocity", "method": {"name": "r²SCAN", "program": "The DFT code and BoltzTraP2 26.3.1", "known_error": "In our tests on 28 metals, its plasma frequencies missed the measured ones by 13% in the median and were mostly too high, most of all in the magnets Fe and FeSn, at 1.7 and 2.6 times the measured."}, "notes": ["BoltzTraP2 interpolated the bands from 162 irreducible k-points. The sums over the Fermi surface are at 300 K, without spin–orbit coupling. The plasma frequency is Drude's, unscreened. All electrons are taken to have one mean free path λ, which isn't calculated. Correlations that make electrons heavier are left out."], "values": {"plasma_frequency_eV": 4.54, "rms_fermi_velocity_1e5_m_per_s": 4.88, "resistivity_times_mean_free_path_1e-16_ohm_m2": 12.3, "lowest_plasma_frequency_eV": 4.39, "highest_plasma_frequency_eV": 4.62, "resistivity_times_mean_free_path_along_best_axis_1e-16_ohm_m2": 11.7, "resistivity_times_mean_free_path_along_worst_axis_1e-16_ohm_m2": 13.7}, "structure": {"cell": {"a": 3.401, "c": 11.487}, "sites": [["Y", "1a", 0, 0, 0], ["Y", "2g", 0, 0, 0.2877], ["Mg", "1d", 0.5, 0.5, 0.5], ["Ni", "2h", 0.5, 0.5, 0.1503]], "relaxed_in": "r²SCAN", "starting_structure": "a calculated one from the Alexandria database"}, "ground_state": {"method": "r²SCAN", "program": "dft", "energy_above_hull_meV_per_atom": 47, "magnetic_order": "none"}, "notes_on_the_results": {"notes": ["The plasma frequency is 4.62 eV in the ab plane and 4.39 along c, with a root mean square of 4.54. On their own k-mesh, these sums have 0.74 states per eV and atom at the Fermi level.", "The resistivity times λ is 11.7 × 10⁻¹⁶ Ω m² in the ab plane and 13.7 along c, with a harmonic mean of 12.3."]}, "run_times": {"this_property": ["r²SCAN single point with band energies, 2 runs (6 atoms, 324 k-points): 10 s (bands at 72 k-points) and 14 s (bands at 162 k-points) on 4 vCPUs (AMD EPYC).", "r²SCAN single point with band energies (6 atoms, 324 k-points, bands at 320 k-points): 9 s on 16 vCPUs (AMD EPYC).", "BoltzTraP2, band interpolation and Boltzmann transport, 2 runs (6 atoms, 6 bands): 5 s (72 irreducible k-points) and 5 s (162 irreducible k-points) on 4 vCPUs (Intel Xeon).", "Together these used 4.7 vCPU-minutes."]}}